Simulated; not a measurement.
{"material": "amorphous As₄₀Se₆₀", "family": "infrared chalcogenide glasses", "design": {"base": "As", "second": "Se", "second_percent": 60, "third": null, "third_percent": 0, "fourth": null, "fourth_percent": 0}, "nominal_atomic_percent": {"As": 40.0, "Se": 60.0}, "method": "One cell of this glass, which learned potentials quenched from the melt and DFT then relaxed. One cell's values scatter about the glass's. The melts were cooled under a load, which was chosen to bring six trial glasses near their measured densities. So fast a quench leaves more disorder than a real glass has, and the composition may really crystallise or unmix. VASP then calculated the cells in r²SCAN+rVV10 at one k-point, without spin. A cell counts as relaxed if no force is over 0.15 eV/Å. A learned potential proposes how the ions follow a strain or a field, and directions in which it slides are pinned. That can leave one cell's modulus a fifth too high. The moduli are Voigt's averages, an upper bound. Neighbours are counted within 0.4 Å of the sum of their covalent radii but not across four-membered rings, and their means are over the atoms. The mean bond length averages each kind of bond's median. The formation energy is from the elements' crystals and molecules, whose runs had their own cutoff and k-meshes, with no correction. The electrons' responses are plain r²SCAN's. The spectrum is of independent electrons on a finer mesh, with the empty bands raised by HSE06's shift. Tauc's line is fitted where α is 100,000 to 400,000 per cm. The index is at 1550 nm, from that spectrum alone. The index leaves out the defects' absorption, below the Tauc gap or under 0.25 eV in r²SCAN. A nearly gapless cell's index can be a fifth from the others'.", "check_against_measurements": {"summary": "Against measurements on chalcogenide films and glasses, this method's mean error, and its root-mean-square error in a change, were: density 3% low and 4% (32 cases, and 1 with no value); Young's modulus 14% low and 20% (32 cases); index 7% high and 11% (18 cases); dielectric constant κ 4% high and 24% (8 cases, and 2 with no value); Tauc gap 22% low and 29% (27 cases). Over amorphous materials of all sorts, they were 1% high and 2% for 50 bond lengths, and 1% high and 13% for 53 coordination numbers. Between like materials the Tauc gap did no better than predicting no change. There were too few cases to judge dielectric constant κ. No formation energy or thermal conductivity was compared.", "properties": {"density": {"bar": "met", "least_change_taken_as_resolved": "10%"}, "Young's modulus": {"bar": "missed, with an error in a change of 20%, against a bar of 13% and 44% for predicting no change", "least_change_taken_as_resolved": "22%"}, "refractive index": {"bar": "missed, with an error in a change of 11%, against a bar of 3.5% and 22% for predicting no change", "least_change_taken_as_resolved": "13%"}, "mean bond length": {"bar": "missed, with an error in a change of 2.7% among films, against a bar of 2% and 22% for predicting no change", "least_change_taken_as_resolved": "4%"}, "mean coordination number": {"bar": "missed, with an error in a change of 13% (15% among films), against a bar of 10% and 69% for predicting no change", "least_change_taken_as_resolved": "17%"}}, "failed": {"Tauc gap, between like materials": "an error in a change of 29%, against a bar of 9% and 24% for predicting no change"}}, "atoms_in_the_cell": {"As": 40, "Se": 60}, "density_g_per_cm3": 4.394, "youngs_modulus_gpa": 15.525, "mean_coordination": 2.42, "mean_bond_length_angstrom": 2.426, "formation_energy_ev_per_atom": -0.028, "static_dielectric_constant": 11.715, "refractive_index": 2.885, "tauc_gap_ev": 1.547, "bulk_modulus_gpa": 13.255, "shear_modulus_gpa": 5.949, "electronic_dielectric_constant": 8.028, "hse06_gap_between_levels_at_gamma_ev": 1.467, "failures": [], "structure_from_the_learned_potential": {"cubic_cell_side_angstrom": 14.209, "positions_angstrom": {"As": [[0.067, 3.454, 5.374], [11.851, 11.697, 2.781], [8.579, 6.736, 10.058], [11.589, 3.551, 4.908], [4.546, 10.766, 4.999], [2.232, 12.043, 2.331], [9.925, 9.39, 0.689], [3.911, 7.908, 0.967], [4.995, 4.89, 11.084], [13.787, 11.8, 4.569], [4.798, 13.348, 11.449], [13.769, 9.002, 10.156], [3.26, 7.982, 9.937], [7.968, 13.85, 13.175], [2.62, 2.429, 7.834], [7.501, 7.435, 13.345], [13.97, 7.925, 4.994], [0.87, 3.733, 1.765], [13.792, 1.41, 10.508], [10.166, 3.432, 8.873], [10.394, 9.795, 11.658], [5.387, 0.273, 1.643], [11.877, 13.657, 0.053], [8.773, 2.639, 0.102], [7.546, 2.477, 11.283], [8.989, 1.381, 6.942], [6.572, 6.496, 2.914], [13.344, 10.02, 6.186], [3.323, 2.118, 13.722], [3.014, 7.011, 6.359], [11.104, 7.043, 3.426], [6.793, 13.298, 6.05], [2.287, 10.685, 13.397], [12.132, 3.697, 12.713], [1.232, 1.182, 5.12], [0.304, 12.378, 11.325], [6.464, 6.084, 6.219], [10.876, 8.934, 8.324], [4.86, 13.845, 8.947], [8.347, 1.842, 3.283]], "Se": [[1.044, 0.617, 7.417], [6.497, 3.686, 9.494], [9.938, 12.46, 13.363], [1.619, 0.117, 10.67], [1.663, 9.833, 1.676], [12.769, 9.746, 12.234], [11.385, 14.016, 2.424], [9.717, 10.507, 2.805], [12.931, 13.573, 5.718], [8.202, 3.916, 2.015], [5.311, 8.533, 2.844], [0.894, 5.516, 0.16], [0.272, 11.124, 9.282], [6.881, 12.172, 11.824], [11.18, 2.383, 0.321], [7.073, 13.093, 8.464], [9.904, 7.036, 1.341], [12.451, 5.981, 7.873], [12.462, 13.675, 10.942], [3.501, 5.605, 9.351], [3.439, 11.413, 11.122], [11.317, 1.77, 7.532], [12.05, 4.584, 9.853], [11.82, 4.773, 2.891], [1.39, 8.059, 11.483], [3.418, 2.242, 5.607], [6.944, 11.014, 5.379], [14.118, 2.408, 12.728], [8.685, 7.969, 7.982], [1.214, 4.898, 3.879], [3.61, 12.76, 5.953], [9.204, 13.634, 5.622], [9.656, 1.676, 10.444], [5.678, 1.889, 14.002], [8.429, 4.321, 12.618], [7.459, 13.319, 1.277], [3.197, 3.351, 11.662], [1.945, 8.466, 7.975], [10.264, 10.923, 9.54], [2.626, 12.907, 0.11], [6.012, 1.458, 3.649], [10.821, 5.376, 6.356], [3.251, 3.611, 1.441], [10.944, 9.817, 6.078], [10.599, 7.431, 11.18], [5.133, 8.056, 6.749], [3.527, 11.968, 8.207], [4.398, 9.544, 13.494], [13.106, 8.264, 2.756], [2.092, 8.419, 4.546], [12.86, 5.772, 13.768], [5.198, 5.119, 4.414], [8.613, 3.188, 5.282], [5.484, 6.324, 14.125], [4.608, 11.769, 2.809], [12.871, 11.439, 0.662], [8.021, 7.191, 4.756], [7.573, 9.61, 0.185], [0.931, 4.175, 7.459], [6.879, 8.11, 11.088]]}}, "structure_relaxed_by_dft": {"cubic_cell_side_angstrom": 14.299, "positions_angstrom": {"As": [[0.006, 3.545, 5.501], [12.006, 11.847, 2.754], [8.781, 6.7, 10.176], [11.662, 3.556, 4.95], [4.536, 10.875, 4.983], [2.158, 12.123, 2.27], [10.074, 9.458, 0.849], [4.104, 8.044, 0.987], [5.046, 4.928, 11.208], [13.837, 11.914, 4.659], [4.832, 13.537, 11.433], [13.945, 9.061, 10.168], [3.321, 7.994, 9.854], [7.967, 13.919, 13.301], [2.582, 2.315, 7.821], [7.693, 7.494, 13.478], [14.042, 7.977, 4.933], [0.846, 3.735, 1.939], [13.684, 1.304, 10.638], [10.225, 3.357, 8.903], [10.586, 9.784, 11.758], [5.344, 0.351, 1.636], [11.844, 13.778, 0.041], [8.834, 2.714, 0.138], [7.633, 2.495, 11.436], [9.083, 1.286, 6.92], [6.681, 6.565, 3.0], [13.39, 10.02, 6.202], [3.309, 2.209, 13.883], [3.032, 7.075, 6.289], [11.246, 7.095, 3.508], [6.863, 13.341, 6.11], [2.422, 10.722, 13.478], [12.157, 3.661, 12.79], [1.099, 1.269, 5.067], [0.484, 12.426, 11.335], [6.505, 6.164, 6.324], [10.951, 8.96, 8.36], [4.993, 13.935, 8.902], [8.354, 1.824, 3.274]], "Se": [[0.925, 0.57, 7.336], [6.492, 3.642, 9.66], [9.903, 12.485, 13.525], [1.549, 0.187, 10.612], [1.668, 9.898, 1.609], [12.99, 9.84, 12.257], [11.503, 14.164, 2.474], [9.816, 10.764, 2.853], [12.839, 13.606, 5.798], [8.197, 3.947, 2.061], [5.547, 8.669, 2.86], [0.788, 5.408, 0.2], [0.284, 11.21, 9.26], [6.863, 12.299, 11.885], [11.238, 2.506, 0.428], [7.165, 13.005, 8.511], [9.788, 7.152, 1.584], [12.486, 5.934, 7.895], [12.552, 13.579, 11.21], [3.576, 5.582, 9.408], [3.37, 11.653, 11.179], [11.392, 1.705, 7.539], [12.111, 4.494, 9.865], [11.868, 4.798, 2.938], [1.509, 8.179, 11.484], [3.285, 2.244, 5.541], [6.954, 11.093, 5.307], [14.181, 2.434, 12.762], [8.782, 7.89, 8.056], [1.167, 4.997, 3.991], [3.64, 12.882, 5.927], [9.262, 13.65, 5.573], [9.694, 1.659, 10.517], [5.671, 1.955, 14.075], [8.566, 4.371, 12.716], [7.37, 13.393, 1.287], [3.167, 3.507, 11.86], [1.89, 8.403, 7.961], [10.282, 10.889, 9.65], [2.657, 12.969, 0.04], [6.023, 1.453, 3.678], [10.826, 5.386, 6.41], [3.233, 3.671, 1.545], [10.996, 9.853, 6.119], [10.841, 7.435, 11.204], [5.124, 8.137, 6.772], [3.543, 12.138, 8.182], [4.603, 9.699, 13.629], [13.173, 8.339, 2.688], [2.055, 8.542, 4.515], [12.876, 5.746, 13.858], [5.237, 5.225, 4.506], [8.688, 3.127, 5.274], [5.653, 6.43, 14.266], [4.527, 11.889, 2.775], [12.916, 11.602, 0.578], [8.098, 7.251, 4.875], [7.77, 9.719, 0.104], [0.974, 4.163, 7.59], [7.103, 8.111, 11.199]]}}, "run_times": ["melt and quench on a learned NEP in LAMMPS, and an anneal on PET-MAD-S 1.6, 6 runs (100 atoms): 1,158 to 1,281 s each on 4 vCPUs (AMD EPYC).", "r²SCAN+rVV10 relaxation in VASP, 6 runs (100 atoms): 591 to 2,623 s each on 16 vCPUs (AMD EPYC, Intel Xeon).", "r²SCAN response to a field in VASP, 3 runs (100 atoms): 1,380 to 2,401 s each on 16 vCPUs (AMD EPYC, Intel Xeon).", "r²SCAN+rVV10 force constants in VASP, 3 runs (100 atoms): 415 to 450 s each on 16 vCPUs (AMD EPYC, Intel Xeon).", "r²SCAN+rVV10 elastic constants in VASP, 6 runs (100 atoms): 533 to 1,051 s each on 16 vCPUs (AMD EPYC, Intel Xeon).", "HSE06 levels in VASP, 4 runs (100 atoms): 165 to 238 s each on 16 vCPUs (AMD EPYC, Intel Xeon).", "r²SCAN optical spectrum in VASP, 4 runs (100 atoms): 398 to 748 s each on 16 vCPUs (AMD EPYC, Intel Xeon).", "r²SCAN response to a field in VASP, with no result: 75 s on 16 vCPUs (AMD EPYC)."]}